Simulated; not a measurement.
{"formula": "KFePdF6", "space_group": "P312", "property": "relaxed structure and formation energy", "method": {"name": "r²SCAN+U (U = 2.5 eV on Fe)", "program": "dft", "known_error": "On oxides and halides with a U in our tests, it missed measured formation enthalpies by 0.03 eV per atom and volumes by 1% on average. Its competing phases and elements may have used any of our builds. Put on one zero, their energies agreed within 0.13 meV per atom in nine of ten, but about one magnetic run in fifty ended in another state."}, "notes": ["A learned potential took the relaxation's first steps, and DFT finished it. No distortion of lower symmetry was looked for, except any that an order of spins or orbitals brings, so the crystal may be unstable against one.", "The hull is built from a list of measured and predicted phases of these elements, in the same method. Most of those were relaxed by a learned potential and then loosely by DFT, which in a few left the potential's cell as it was.", "The energies of the metals with a U, and of O₂, F₂ and Cl₂, each have a shift that is fitted to measured formation enthalpies.", "In our tests on fluorides of Cr and Co, the method favoured the metal's higher valence by about 0.2 eV per metal atom, which bears on the energy above the hull.", "The formation energy is relative to bcc K, Fe's fitted energy, fcc Pd (ferromagnetic in r²SCAN, unlike the real metal; the moments lower that metal by about 10 meV per Pd atom) and F₂'s fitted energy.", "Our list of phases has no other structure of this formula, so none was compared.", "r²SCAN+U can choose the wrong magnetic order, or give one to a crystal that really has none."], "caution": "Some of these results are doubtful; see the notes after them.", "values": {"formation_energy_eV_per_atom": -2.335, "energy_above_hull_meV_per_atom": 35, "band_gap_eV": 2.37, "gap_is_direct": false, "least_direct_gap_eV": 2.64, "density_g_per_cm3": 3.55, "volume_Å3_per_atom": 16.39, "magnetic_order": "ferrimagnetic", "kind_of_order_is_decided_in_this_method": false, "net_moment_μB_per_formula_unit": 3.0, "dimensions_of_bonding": 3, "is_polar": false, "nearest_neighbours_Å": {"Fe–F": 1.95, "Pd–F": 2.18, "K–F": 2.66}, "neighbours": {"K": "6 F at 2.66 Å [KF₆ octahedron, angles 84 to 100°]", "Fe": "6 F at 1.95 Å [FeF₆ octahedron, angles 84 to 92°]", "Pd": "6 F at 2.18 Å [PdF₆ octahedron, angles 73 to 98°]", "F": "1 Fe at 1.95 Å, 1 Pd at 2.18 Å (Fe–F–Pd 102°) and 1 K at 2.66 Å"}, "shortest_distances_of_other_pairs_Å": {"Fe–Pd": 3.2}, "lowest_mixture_of_other_formulas": [{"formula": "KFeF4", "space_group": "Cmcm", "share_of_atoms": 0.667, "formation_energy_eV_per_atom": -2.843, "structure_is_from": "the Materials Project"}, {"formula": "PdF2", "space_group": "Pa-3", "share_of_atoms": 0.333, "formation_energy_eV_per_atom": -1.426, "structure_is_from": "the Materials Project"}], "energy_above_that_mixture_meV_per_atom": 35}, "structure": {"cell": {"a": 5.547, "c": 5.535}, "sites": [["K", "1a", 0, 0, 0], ["Fe", "1d", "1/3", "2/3", 0.5], ["Pd", "1f", "2/3", "1/3", 0.5], ["F", "6l", 0.0311, 0.3856, 0.3046]], "relaxed_in": "r²SCAN+U (U = 2.5 eV on Fe)", "before_relaxation": {"source": "a calculated one from the Alexandria database", "space_group": "P312", "cell": {"a": 5.593, "c": 5.644}, "sites": [["K", "1a", 0, 0, 0], ["Fe", "1d", "1/3", "2/3", 0.5], ["Pd", "1f", "2/3", "1/3", 0.5], ["F", "6l", 0.0326, 0.3855, 0.3035]]}}, "notes_on_the_results": {"notes": ["Through its 6 F, Fe shares edges with 3 Pd. Through its 6 F, Pd shares edges with 3 Fe. That count leaves out K.", "The PdF₂ in the mixture lies 2 meV per atom below its usual form, which is in space group P4_2/mnm (COD 2310524).", "The magnetic order is undecided, since the lowest states are too close to rank with confidence.", "Occupations of the d shells' natural orbitals, out of 1 for each spin, with U = 2.5 eV on Fe: Fe, majority 0.99 × 5 and minority 0.21 × 2, 0.08 × 2, 0.07.", "The band gap runs from the top of the valence bands at a point near k = (0, 0, 0.33) in the minority spin to the bottom of the conduction bands at a point near k = (0.31, 0.31, 0.34) in the other. The least direct gap within one spin lies at a point near k = (0, 0, 0.25). Here k is in the reciprocal axes of the conventional cell.", "The crystal has moments on Pd, which has no U, and in our tests on such compounds the gap in r²SCAN+U was typically a third of HSE06's."]}, "run_times": {"relaxation_and_ground_state": ["The learned potential PET-OMat, first guess at the structure, which DFT may not use (9 atoms): 9 s on 4 vCPUs (AMD EPYC).", "r²SCAN+U single point, 14 runs: from 5 s (9 atoms, 4×4×4 k-mesh, light settings) to 26 s (18 atoms, 32 k-points, spin-polarised, light settings) on 4 vCPUs (Intel Xeon), summing to 3.4 min.", "r²SCAN+U single point, 3 runs (spin-polarised): from 7 s (36 atoms, 16 k-points, light settings) to 24 s (18 atoms, 196 k-points) on 16 vCPUs, summing to 42 s.", "r²SCAN+U relaxation, 2 runs (9 atoms, 4×4×4 k-mesh, spin-polarised): 15 s (6 steps) and 30 s (5 steps) on 4 vCPUs (Intel Xeon).", "r²SCAN+U relaxation (18 atoms, 32 k-points, spin-polarised, 6 steps): 14 s on 16 vCPUs (Intel Xeon).", "r²SCAN+U single point with band energies, 2 runs (9 atoms, 392 k-points, spin-polarised): 11 s (bands at 67 k-points) and 13 s (bands at 31 k-points) on 16 vCPUs.", "Together these used 38 vCPU-minutes."]}}